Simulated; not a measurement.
{"formula": "K2Tl3GaBr6", "space_group": "C2/m", "property": "band gap", "method": {"name": "HSE06, without phonons or spin–orbit coupling, but for the values that name the coupling", "program": "dft", "known_error": "In our tests on 150 semiconductors to which it gave 1 to 4 eV, HSE06 missed the measured gap by 0.3 eV on average, and was up to about 1 eV too narrow in ionic ones."}, "notes": ["HSE06's band edges were sought on its k-mesh, at points where the ground state's bands lie at or near their edges, and where its own levels pointed to a narrower gap. So a place that symmetry doesn't fix is usually taken from those bands, and is only rough.", "The change that spin–orbit coupling makes to the gap is from HSE06 made self-consistent with it.", "In our tests on five halides of Tl or Pb, HSE06's gap with the coupling was 0.4 to 1.0 eV narrower than the measured one.", "Coordinates of k are in the reciprocal axes of the conventional cell."], "values": {"band_gap_eV": 3.09, "gap_type": "indirect", "valence_top_at": "near k = (0, 0.5, 0)", "conduction_bottom_at": "zone-boundary point k = (1, 0, 0)", "least_direct_gap_eV": 3.12, "least_direct_gap_at": "zone-boundary point k = (0.5, 0.5, 0)", "band_gap_with_spin_orbit_eV": 2.96, "gap_type_with_spin_orbit": "indirect, but nearly direct", "least_direct_gap_with_spin_orbit_eV": 2.97}, "structure": {"cell": {"a": 20.15, "b": 4.589, "c": 9.261, "beta": 104.12}, "sites": [["K", "4i", 0.3352, 0, 0.1676], ["Tl", "2a", 0, 0, 0], ["Tl", "4i", 0.3318, 0, 0.663], ["Ga", "2c", 0, 0, 0.5], ["Br", "4i", 0.16, 0, 0.5861], ["Br", "4i", 0.1686, 0, 0.0808], ["Br", "4i", 0.4996, 0, 0.7377]], "relaxed_in": "r²SCAN+rVV10", "starting_structure": "a calculated one from the Alexandria database"}, "ground_state": {"method": "r²SCAN+rVV10", "program": "dft", "energy_above_hull_meV_per_atom": 63, "band_gap_eV": 2.63, "band_gap_with_spin_orbit_eV": 2.5, "magnetic_order": "none"}, "run_times": {"this_property": ["HSE06 single point with band energies, 2 runs (12 atoms): 20 s (10 k-points, bands at 3 k-points) and 39 s (30 k-points, bands at 5 k-points) on 16 vCPUs (Intel Xeon).", "HSE06+SOC single point with band energies (12 atoms, 10 k-points, bands at 3 k-points): 97 s on 16 vCPUs (Intel Xeon).", "Together these used 42 vCPU-minutes."]}}